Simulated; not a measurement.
{"formula": "NbN", "space_group": "Fm-3m", "property": "dilute substitutional solute", "of": {"solute": "P"}, "method": {"name": "r²SCAN supercell, relaxed in a fixed cell and corrected for its strain", "program": "dft", "known_error": "In pure non-magnetic metals, plain r²SCAN missed 22 measured heats of solution by 0.13 eV on average and up to 0.5, 32 changes of volume by 0.6 Å³ and up to 3.8, with transition metals' the worst, and 18 bindings with a vacancy by 0.07 eV and up to 0.2, and all three heats at saturation were 0.3 to 0.7 eV too high; no compound was checked."}, "notes": ["One atom of P took the place of one of N or Nb in a supercell of 54 atoms that repeats every 9.4 Å, and the atoms were relaxed in the fixed cell. Each of two unlike sites was calculated.", "No site between the atoms was calculated. Each relaxation kept its starting symmetry, so a lower form with less would have been missed. Zero-point motion and the entropy of vibrations are left out.", "The remaining notes are on the crystal's structure and ground state.", "A real form can lie above another if it is made at high pressure or temperature. DFT can also misrank two forms, as r²SCAN puts rutile above anatase, and hcp Co above bcc."], "caution": "Some of these results are doubtful; see the notes after them.", "structure": {"cell": {"a": 4.411}, "sites": [["Nb", "4a", 0, 0, 0], ["N", "4b", 0.5, 0.5, 0.5]], "relaxed_in": "r²SCAN", "starting_structure": "a measured one from the Crystallography Open Database"}, "values": {"replaces": "N", "heat_of_solution_from_its_element_eV": 1.04, "chemical_potential_of_the_replaced_atom_for_that_heat_from_its_element_eV": -1.78, "heat_of_solution_at_saturation_eV": 2.57, "change_of_volume_Å3_per_solute_atom": 12.0, "strongest_binding_with_a_neighbouring_vacancy_that_is_not_rare_at_that_chemical_potential_eV": null}, "ground_state": {"method": "r²SCAN", "program": "dft", "energy_above_hull_meV_per_atom": 231, "magnetic_order": "none"}, "notes_on_the_results": {"notes": ["With a vacancy of N at 3.12 Å, a check fails. The crystal itself has a lower form, into which the defect lets it relax. With the atom put back, the supercell of 54 atoms relaxes to 26 meV per atom under the crystal, or 1.38 eV in all. There Nb has moved furthest, by 0.24 Å, and to within 0.1 Å the space group is Imm2. So any figure below for the binding energy is only as calculated, and doesn't count as a value.", "Its heat of solution on N is 1.04 eV, counted from black P (space group Cmce; measured enthalpies usually start from red P or else from white P, which lies higher). That is for the growth of the host that favours the solute most, with a chemical potential, counted from the element at 0 K, of −1.78 eV for N, in equilibrium with solid Nb₂N from the Materials Project. It would be 2.67 eV on Nb, in the growth that favours each. At saturation the heat on N is 2.57 eV, with chemical potentials, counted from the elements at 0 K, of −1.53 eV for P and −1.78 eV for N, in equilibrium with solid NbP from the Materials Project. The higher that is, the less dissolves. The host lies 128 meV per atom above its competing phases, which set the chemical potentials. Its own atoms' are on average that much higher, and one element's may be several times that, which would shift the heats.", "Relaxing moves the nearest atoms: 6 Nb by 0.23 Å outwards on average. By the cell's stress and the host's bulk modulus, each atom of P would swell the crystal by 12.0 Å³, or 112% of a mean atom's volume. For the fixed cell's strain, 0.16 eV has been taken off its energy there. For so large a misfit, larger cells changed the heats by up to 0.2 eV in our tests. No moment was put on the solute.", "Its binding energy with a vacancy of N at 3.12 Å is −1.10 eV, so they repel. There the P, which is on N, moves 0.30 Å towards the empty site. With other neighbours it is −0.17 eV for Nb at 2.21 Å. Each is counted from the solute and the vacancy in cells of their own, with every cell corrected for its strain. A lone vacancy takes −1.14 eV on N and −0.74 eV on Nb, in the growth for which the heat of solution is given. A kind that takes over 0.3 eV more than the cheapest is rare, and its binding doesn't count.", "With a vacancy of Nb at 2.21 Å, a check fails. The crystal itself has a lower form, into which the defect lets it relax. With the atom put back, the supercell of 54 atoms relaxes to 21 meV per atom under the crystal, or 1.16 eV in all. There N has moved furthest, by 0.24 Å, and to within 0.1 Å the space group is I4mm. The electrons or holes that it frees crowd the bands of so small a supercell, which can make its energy far too high. That bears on no value, but does on any figure above for that site or pair.", "The remaining notes are on the crystal's structure and ground state.", "The crystal lies 231 meV per atom above another structure of this formula, one built by analogy with a form of TaN, in space group P-62m.", "Another structure of this formula, one from the Materials Project in space group P-6m2, lies 225 meV per atom below the crystal."]}, "run_times": {"this_property": ["Choice of a supercell: 3 s on 16 vCPUs (AMD EPYC).", "r²SCAN single point, 5 runs: from 5 s (2 atoms, 18×18×18 k-mesh) to 57 s (53 atoms, 6×6×6 k-mesh) on 4 vCPUs, summing to 1.8 min.", "r²SCAN single point, 12 runs: from 15 s (53 atoms, 3×3×3 k-mesh, spin-polarised) to 1.7 min (53 atoms, 6×6×6 k-mesh) on 16 vCPUs, summing to 8.0 min.", "r²SCAN relaxation in a fixed cell, 10 runs (3×3×3 k-mesh): from 10 s (54 atoms, 4 steps) to 73 s (53 atoms, 14 steps) on 16 vCPUs, summing to 4.9 min.", "r²SCAN relaxation in a fixed cell (53 atoms, 3×3×3 k-mesh, 8 steps): 3 s on one H100 GPU.", "r²SCAN relaxation in a fixed cell (54 atoms, 3×3×3 k-mesh, 4 steps): 23 s on 4 vCPUs (AMD EPYC 9R45).", "Together these used 3.6 vCPU-hours and 3 s of an H100.", "Its runs, timed or not, include those on the perfect crystal, but not any shared ones behind its elements' energies and its competing phases."]}}